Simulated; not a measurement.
{"series": "Loss of H from GeHₙCl₄₋ₙ as a radical, in the gas", "what_changes": "the number of H ligands, n", "about": "These values are gathered from the members' own records, and the series may have further members that aren't given here. A pair of members is compared in the methods that have both. The methods disagree on it if two put it in opposite orders, each by more than any stated margin, and it's otherwise too close to tell if one is within that margin. Signs are counted likewise. A percentage is null where the mean size is within the margin. Agreement between methods doesn't show that they're right.", "quantities": [{"quantity": "the reaction's enthalpy at 298 K, in kJ/mol", "methods_and_checks": ["Single points, in Gaussian bases, on PBE0-D3(BJ) structures, with shared vibrational and spin–orbit terms. CCSD(T) is in a triple-zeta basis, with MP2's correction to quadruple zeta. A member may never have been made. The check that follows covers only the members that are marked as within it. On 36 measured main-group bond enthalpies (nearly all to H, halogens or alkyls, and none of them to Ga or In), ωB97M-V is off by a mean of 10 kJ/mol (3.1%), and passes the marks that were set beforehand."], "members": [{"member": "GeH2Cl2", "note": "It's within the check.", "ωB97M-V": 333.9, "PBE0-D3(BJ)": 322.8, "r²SCAN-D4": 322.2, "ωB97M(2)": 341.6, "CCSD(T)": 344.5}, {"member": "GeH3Cl", "note": "It's within the check.", "ωB97M-V": 343.5, "PBE0-D3(BJ)": 333.5, "r²SCAN-D4": 334.4, "ωB97M(2)": 350.3, "CCSD(T)": 351.9}, {"member": "GeH4", "note": "It's within the check.", "ωB97M-V": 350.8, "PBE0-D3(BJ)": 341.4, "r²SCAN-D4": 343.3, "ωB97M(2)": 356.0, "CCSD(T)": 356.4}], "agreement": {"margin": 4.0, "all methods": {"on_each_member's_sign": {"agree": 3, "disagree": 0}, "on_each_pair's_order": {"agree": 3, "disagree": 0}}, "PBE0-D3(BJ) against ωB97M-V": {"on_each_member's_sign": {"agree": 3, "disagree": 0}, "on_each_pair's_order": {"agree": 3, "disagree": 0}, "mean_difference": -10.2, "mean_absolute_difference_as_percent_of_the_mean_size": 3.0, "mean_absolute_difference_in_changes_between_members_as_percent_of_their_mean_size": 10.1}, "r²SCAN-D4 against ωB97M-V": {"on_each_member's_sign": {"agree": 3, "disagree": 0}, "on_each_pair's_order": {"agree": 3, "disagree": 0}, "mean_difference": -9.43, "mean_absolute_difference_as_percent_of_the_mean_size": 2.8, "mean_absolute_difference_in_changes_between_members_as_percent_of_their_mean_size": 24.9}, "ωB97M(2) against ωB97M-V": {"on_each_member's_sign": {"agree": 3, "disagree": 0}, "on_each_pair's_order": {"agree": 3, "disagree": 0}, "mean_difference": 6.57, "mean_absolute_difference_as_percent_of_the_mean_size": 1.9, "mean_absolute_difference_in_changes_between_members_as_percent_of_their_mean_size": 14.8}, "CCSD(T) against ωB97M-V": {"on_each_member's_sign": {"agree": 3, "disagree": 0}, "on_each_pair's_order": {"agree": 3, "disagree": 0}, "mean_difference": 8.2, "mean_absolute_difference_as_percent_of_the_mean_size": 2.4, "mean_absolute_difference_in_changes_between_members_as_percent_of_their_mean_size": 29.6}}}, {"quantity": "the length of the bond that breaks, in Å", "methods_and_checks": ["Relaxed in PBE0-D3(BJ), in the DFT code. On 33 measured gas-phase bond lengths, PBE0-D3(BJ) is off by a mean of 0.009 Å (0.5%), and passes the marks that were set beforehand."], "members": [{"member": "GeH2Cl2", "PBE0-D3(BJ)": 1.519}, {"member": "GeH3Cl", "PBE0-D3(BJ)": 1.523}, {"member": "GeH4", "PBE0-D3(BJ)": 1.525}]}]}